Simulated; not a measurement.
{"step": "RuCl2(CO)3* → RuCl2(CO)2* + CO*", "covered_by": "C2H5*, 4 in the cell, or 3.9 a nm²", "face": "Ru(0001)", "about": "Part of a network of reactions for the thermal atomic layer deposition of Ru on itself. The slab was cut from the crystal at rev-vdW-DF2's lattice (a = 2.711, c = 4.276 Å), and is 6.4 Å thick, with its lowest 50% of atoms held. In rev-vdW-DF2's tests of this slab with Cl, CO and an adatom, a finer k-mesh than the energies' moved an energy of adsorption by up to 0.01 eV (0.5%), a wider cell (where the site was the same) by 0.01 eV (0.6%), and more held layers by 0.07 eV (3.3%), where the percentages are of those energies' mean size.", "method": "Plane-wave PAW DFT in our DFT code. rev-vdW-DF2 made the structures and vibrations, from starts that learned potentials proposed, and r²SCAN+rVV10, optB88-vdW and RPBE are single points on those structures. optB88-vdW is close kin to rev-vdW-DF2, so their agreement shows little. RPBE has no dispersion, so it binds large fragments too weakly, to the slab and to each other. A star marks what is adsorbed. Energies are electronic, with no zero-point energy unless they say so. PET-MAD ran with D3 dispersion. The slab is Ru64, with its lowest 32 atoms held, in a cell of 1.02 nm² by 25 Å, with a dipole correction. Its k-mesh is 2×2 shifted for structures and 3×3 shifted for energies, which are extrapolated from a Gaussian smearing of 0.2 eV. Each energy had a search for lower electronic states. rev-vdW-DF2's also tested for a magnet, and the other methods have spin only where it found one. In a bond or a structure the slab's atoms are marked (s) and the layer's (l), and z is from the slab's highest atom under the layer alone. Atoms count as bonded within 1.22 times the sum of their covalent radii plus 0.1 Å, and hollows of different stacking aren't told apart. Wavenumbers are with the slab held still, so by the reduced mass the stretch of a bond to one of its atoms is too low, by up to about half where that atom is much the lighter. The layer is held still too, so the stretch of a heavy atom's bond to one of its light atoms can be several times too low. The layer's copies are spectators, and whatever the equation names is added to them. Every structure has that same count, which stay whole on the slab but are arranged anew, and its energy is taken against the layer alone, as its own search arranged it, which needn't be the lowest way. What is added can squeeze the spectators into the rest of a small cell, which can cost more than on a wide face at this coverage. Only a metal atom that is added, bare or in a complex, may bond to spectators, and not if one of its ligands is their like. Any other bond to one counts as another species, and so as another step. Whether such a layer would form, or last at a process's temperature, isn't tested here. Each reactant and product is at its lowest found, in a cell of its own with the whole layer. But RuCl2(CO)3* was sought by landing the free molecule, so a lower form may lie behind a barrier. A path may pass through such a form, and the values still count from the given one.", "the_layer_alone_in_rev-vdW-DF2": {"copies_by_their_bonds": {"C to 3 Ru; H to 1 Ru (×2)": 3, "C to 2 Ru; H to 1 Ru": 1}}, "search": "The learned potential PET-MAD began 18 scans and 40 guesses with the bonds half made, tried tops in 96 further arrangements of the spectators, and refined the lowest. DFT tried 3 of its lowest paths, and a lower one may exist. Moves between sites, of the spectators too, are taken to be faster than the step.", "known_errors": ["Against 15 barriers of small molecules on Ru, Rh, Ir and NiAl, derived from measurements (three are those of functionals that match molecular beams, one of them RPBE), the mean absolute error was 0.41 eV (46% of the mean size) in rev-vdW-DF2, 0.50 (55%) in r²SCAN+rVV10, 0.35 (39%) in optB88-vdW and 0.16 (18%) in RPBE. On average rev-vdW-DF2 put the 7 from the gas 0.56 eV (77%) too low, the 5 splittings on the surface 0.29 eV (31%) too low and the 3 recombinations 0.28 eV (22%) too high. In rev-vdW-DF2, 29 differences between them of over 0.2 eV (0.87 on average) were 58% off, and 86% had the right sign. So rev-vdW-DF2 missed our pass mark (0.2 eV and 25%, with differences under 50% off and 85% right in sign). RPBE met it. Trends between faces are barely tested. No measured case had a halogen, a precursor or a large ligand, or was on Mo or a silicide.", "In all 26 whole reactions that were checked against tabulated enthalpies (of metal halides, carbonyls and RuO₄), all four methods put the way from the gaseous precursor to the film too far uphill, by a mean 1.6 to 1.9 eV a molecule (47% to 57% of the mean size). Their spread doesn't show this error, and how it's shared among the steps is unknown.", "That check is of clean faces. Among spectators only two values were checked, water's binding among O on Ru and CO's barrier to burning among O on Rh (with 0.44 of a layer, against the measured 0.5), and the mean absolute error was 0.18 eV (20% of the mean size) in rev-vdW-DF2, 0.33 (37%) in r²SCAN+rVV10, 0.18 (21%) in optB88-vdW and 0.27 (30%) in RPBE. These are too few for a pass.", "A lower arrangement may exist. A fragment that is no step's reactant has seldom had such a start.", "Of 161 random states and tops on covered faces, a search twice as long from another seed found one lower by over 0.1 eV for 29 (18%), by 1.12 eV at most, and only a higher one for 25. It found one for 1 of the 2 that had none.", "In 14 random cases with no spin in the narrower cells, VASP's r²SCAN+rVV10 gave the saddles' heights over their two ends within 0.008 eV of this program's on average (1.0% of their mean size), and 0.04 eV at worst."], "outcome": "The top is a saddle that was converged on DFT's forces, with a negative curvature along its mode. DFT relaxations from its two sides gave the structures before and after it. Those could stop at 0.05 eV/Å, so either may be a shelf and no true minimum.", "top_above_the_reactants_eV": {"covered": {"rev-vdW-DF2": 0.46, "r²SCAN+rVV10": 0.36, "optB88-vdW": 0.47, "RPBE": 0.65, "range": "0.29 eV, 60% of their mean size (0.11 eV without RPBE)"}, "clean": {"rev-vdW-DF2": 0.2, "r²SCAN+rVV10": 0.15, "optB88-vdW": 0.2, "RPBE": 0.19}}, "top_above_the_free_molecule_eV": {"covered": {"rev-vdW-DF2": -3.82, "r²SCAN+rVV10": -4.37, "optB88-vdW": -3.88, "RPBE": -0.7, "range": "3.67 eV, 115% of their mean size (0.55 eV without RPBE)", "signs": "agree"}, "clean": {"rev-vdW-DF2": -4.63, "r²SCAN+rVV10": -5.22, "optB88-vdW": -4.54, "RPBE": -2.5}}, "rise_of_the_top_from_the_clean_face_eV": {"rev-vdW-DF2": 0.82, "r²SCAN+rVV10": 0.85, "optB88-vdW": 0.67, "RPBE": 1.8, "range": "1.13 eV, 109% of their mean size (0.18 eV without RPBE)", "signs": "agree"}, "entrance": "PET-MAD pressed the molecule through the layer onto the slab and lifted it off in several ways, and DFT relaxed only the highest point of the lowest one or two, with the height of its centre held and springs that keep its bonds from stretching far, which can raise it. A point whose layer then moved by over 0.8 Å is passed over, so the easiest way in may be lower. It lay 5.3 Å from the slab, and at -0.18 eV against the free molecule in rev-vdW-DF2. So no clear barrier over the gas was seen, but the potential may hide one further in. The layer moved by up to 0.4 Å in that relaxation, so a point further in may lie higher.", "rates": {"about": "By transition-state theory, at kT/h over the highest in free energy of the top and the two sides, with no tunnelling, diffusion or count of equivalent paths. Where two fragments meet, a constant is per site, and is to be multiplied by both coverages. The adsorbate's atoms vibrate harmonically on a rigid slab, with imaginary modes and those under 50 cm⁻¹ raised to that, which understates the entropy of what is loosely bound. They leave out the layer's own vibrations and the entropy of its arrangements. The products apart have no energy here, so no rise to them is counted.", "°C": [200, 300, 400], "forward": {"rev-vdW-DF2_zero_point_change_to_the_top_eV": -0.01, "rev-vdW-DF2_prefactor_over_the_top_at_300_°C_per_s": "4.0e+12", "log10_rate_constant_per_s": {"rev-vdW-DF2": [7.8, 8.7, 9.3], "r²SCAN+rVV10": [8.9, 9.5, 10.0], "optB88-vdW": [7.7, 8.6, 9.2], "RPBE": [5.8, 7.0, 7.9], "range": [3.1, 2.5, 2.1], "range_without_RPBE": [1.2, 0.9, 0.8]}}, "from_the_gas": {"about": "Of an ideal gas that is trapped at every collision, and then either leaves or takes this step, on 15 sites a nm². It assumes a free way to where the path begins, which may be a ready hole in the layer, so the real chance may be orders of magnitude lower.", "collisions_per_site_and_s_at_10_Pa": [5000.0, 4600.0, 4200.0], "log10_chance_per_collision_if_the_way_in_is_free": {"rev-vdW-DF2": [0.0, 0.0, 0.0], "r²SCAN+rVV10": [0.0, 0.0, 0.0], "optB88-vdW": [0.0, 0.0, 0.0], "RPBE": [-0.2, -1.0, -1.7], "range": [0.2, 1.0, 1.7], "range_without_RPBE": [0.0, 0.0, 0.0]}}}, "in_rev-vdW-DF2": {"apart": {"RuCl2(CO)3*": "Ru to 3 Ru; C to 1 Ru (×2); Cl to 3 Ru; Cl to 1 Ru"}, "along_the_path": {"before": {"eV_against_the_top_on_the_structures_mesh": -0.21, "parting_Ru1–C6_Å": 2.14, "bonded": "Ru to 3 Ru; C to 1 Ru (×2); Cl to 1 Ru; Cl to 3 Ru"}, "top": {"eV_against_the_top_on_the_structures_mesh": 0.0, "parting_Ru1–C6_Å": 3.19, "bonded": "Ru to 3 Ru; C to 1 Ru; C to 2 Ru; Cl to 1 Ru; Cl to 3 Ru"}, "after": {"eV_against_the_top_on_the_structures_mesh": -0.11, "parting_Ru1–C6_Å": 3.52, "bonded": "Ru to 3 Ru; C to 1 Ru; C to 3 Ru; Cl to 1 Ru; Cl to 3 Ru"}}, "at_the_top": {"bonds_to_the_slab_Å": {"Ru1–Ru(s)": [2.59, 2.65, 2.88], "C2–Ru(s)": [2.14], "C6–Ru(s)": [1.91, 2.43], "Cl8–Ru(s)": [2.5], "Cl9–Ru(s)": [2.5, 2.59, 2.6]}, "own_bonds_Å": {"Ru1–C2": 1.92, "C2–O3": 1.19, "Ru1–C4": 1.89, "C4–O5": 1.16, "C6–O7": 1.18, "Ru1–Cl8": 2.42, "Ru1–Cl9": 2.6}, "bader_charge_e": -1.38, "bader_charges_e": {"Ru1": 0.6, "C2": 0.72, "O3": -1.13, "C4": 0.91, "O5": -1.1, "C6": 0.68, "O7": -1.12, "Cl8": -0.47, "Cl9": -0.46}, "work_function_eV": {"the_layer_alone": 3.75, "with_it": 4.97}, "wavenumbers_cm-1": "96i 48 67 84 113 128 136 146 155 162 170 181 207 222 259 271 344 384 422 439 451 467 494 529 1720 1780 1959", "to_the_nearest_spectators_Å": ["O3–H(l) 2.17", "O7–H(l) 2.27", "Cl9–H(l) 2.51"], "structure_Å": "Ru1 0.00 0.00 2.13; C2 1.27 1.43 2.12; O3 1.96 2.06 2.86; C4 -0.59 0.60 3.82; O5 -0.93 1.05 4.83; C6 -2.75 1.53 1.64; O7 -3.13 1.58 2.76; Cl8 1.97 -1.37 2.48; Cl9 -1.78 -1.89 1.95; Ru(s) 0.98 1.24 0.01; Ru(s) -1.70 1.15 0.10; Ru(s) -0.42 -1.18 -0.14; Ru(s) -4.47 1.13 -0.03; Ru(s) 2.30 -1.20 0.01; Ru(s) -1.71 -3.50 -0.10; Ru(s) -3.08 -1.22 -0.07; H(l) 3.99 2.65 2.36; H(l) -5.10 0.93 1.84; H(l) -3.53 -3.64 2.36"}}, "doubts": ["Some of these results are doubtful; see the notes after them."], "notes_on_the_results": {"doubts": ["In rev-vdW-DF2 1 of 5 starts of RuCl2(CO)3* on the clean face didn't stay as they were. The lowest of those became RuCl(CO)3* + Cl*, 0.22 eV below the given state, which may be short-lived.", "On PET-MAD 61 of 112 starts of RuCl2(CO)3* on the clean face broke up, so it may split as it lands. Its state is only the lowest that stayed whole."]}, "run_times": ["a search for a fragment's layers with the learned potential PET-MAD (141 atoms): 2,943 s on 16 vCPUs (AMD EPYC).", "anneals by molecular dynamics, and relaxations with a learned potential, and not DFT (92 atoms): 101 s on one shared H100.", "relaxations with a learned potential, and not DFT (92 atoms): 2 s on one shared H100.", "rev-vdW-DF2 relaxation of a slab in our DFT code, 4 runs (92 atoms): 70 to 221 s each on 16 vCPUs (AMD EPYC).", "rev-vdW-DF2 single point on a slab in our DFT code, with a search for lower electronic states, 3 runs (92 to 101 atoms): 32 to 375 s each on 16 vCPUs (AMD EPYC).", "a search for a fragment's poses with the learned potential PET-MAD (73 atoms): 841 s on 16 vCPUs (AMD EPYC).", "a search for a step's saddles with the learned potential PET-MAD, 2 runs (73 to 101 atoms): 927 to 2,716 s each on 16 vCPUs (AMD EPYC, Intel Xeon).", "a search for a fragment's poses among spectators with the learned potential PET-MAD (101 atoms): 1,592 s on 16 vCPUs (Intel Xeon).", "rev-vdW-DF2 search for a saddle and its ends in our DFT code, with the learned potential PET-MAD choosing the steps (101 atoms): 939 s on 16 vCPUs (AMD EPYC).", "r²SCAN+rVV10 single point on a slab in our DFT code, with a search for lower electronic states, 2 runs (92 to 101 atoms): 108 to 774 s each on 16 vCPUs (AMD EPYC, Intel Xeon).", "optB88-vdW single point on a slab in our DFT code, with a search for lower electronic states, 2 runs (92 to 101 atoms): 50 to 65 s each on 16 vCPUs (AMD EPYC).", "RPBE single point on a slab in our DFT code, with a search for lower electronic states, 2 runs (92 to 101 atoms): 54 to 58 s each on 16 vCPUs (AMD EPYC).", "rev-vdW-DF2 force constants of an adsorbate by finite differences in our DFT code, 2 runs (101 atoms): 488 to 583 s each on 16 vCPUs (AMD EPYC, Intel Xeon)."]}